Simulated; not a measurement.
{"formula": "Rb3Sr2NpSe6", "space_group": "C2/m", "property": "altermagnetism and spin splitting", "method": {"name": "r²SCAN+rVV10", "program": "dft", "known_error": "Its classing of a given order agreed with a second analysis for all 137 antiferromagnets in our tests, so it is as sure as the calculated order and structure."}, "notes": ["These values belong to the calculated collinear order, which may well not be the real one, and another order would have others.", "The values leave out spin–orbit coupling.", "The remaining notes are on the crystal's structure and ground state.", "A partly filled 5f shell has several states in r²SCAN, and a calculation can end in one that is up to 0.1 eV per atom above the lowest, with another gap and another ranking of the magnetic orders.", "The moments on neptunium are the spins alone, without the orbital moment, which opposes the spin and is usually as large or larger. The real moments on neptunium, and their order, may be quite different, or they may vanish.", "r²SCAN puts the filled 5f levels of neptunium too high and the empty ones too low, so the real gap may be much wider than r²SCAN's.", "With spin–orbit coupling a gap in r²SCAN+rVV10 is usually too narrow, so it needn't be nearer the real one than the gap without.", "r²SCAN+rVV10 can choose the wrong magnetic order, or give one to a crystal that really has none."], "caution": "The crystal's structure or ground state is in some doubt; see the notes after the results.", "structure": {"cell": {"a": 7.591, "b": 13.131, "c": 8.284, "beta": 107.79}, "sites": [["Rb", "2a", 0, 0, 0], ["Rb", "4g", 0, 0.3255, 0], ["Sr", "4h", 0, 0.1659, 0.5], ["Np", "2d", 0, 0.5, 0.5], ["Se", "4i", 0.269, 0, 0.7051], ["Se", "8j", 0.2185, 0.3488, 0.7027]], "relaxed_in": "r²SCAN+rVV10", "starting_structure": "a calculated one from the Alexandria database"}, "values": {"is_altermagnet": false, "largest_spin_moment_within_a_sphere_μB": 2.67}, "ground_state": {"method": "r²SCAN+rVV10", "program": "dft", "energy_above_hull_meV_per_atom": 25, "magnetic_order": "antiferromagnetic"}, "notes_on_the_results": {"notes": ["In the calculated order, spins are opposed in 2/3 of the Np–Np pairs at 7.59 Å and in all at 8.28 Å. The real crystal's pattern can be another.", "It isn't an altermagnet, since a translation takes one spin's atoms to the other's, which makes the two spins' bands the same at every k-point. None of the orders that were searched is one.", "The remaining notes are on the crystal's structure and ground state.", "The ground state's band edges weren't searched for again with spin–orbit coupling, so its gap with that may be too wide."]}}